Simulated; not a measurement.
{"formula": "MgZr4Ru5", "space_group": "P4/mmm", "property": "Bader charges", "method": {"name": "r²SCAN, with Bader's analysis of the density", "program": "our DFT code", "known_error": "In our tests on over 100 crystals, our DFT code's and VASP's mean charges of an element differed by 0.01 e in the median, and by about 0.3 e at most, in perchlorates, where our DFT code's match a calculation with all the electrons."}, "notes": ["Sites are numbered by element in the order of the structure's list, and are given only where an element's atoms differ by 0.05 e or more.", "A Bader charge is not an oxidation state: in a salt it's usually smaller, and in an alloy it also counts how the atoms share the space.", "Our own script averages the atoms' charges, and gives any maximum of the density on a bond between two like atoms of a non-metal or metalloid to those atoms.", "Electrons between the atoms, as in an electride, count as an atom's unless the density has a maximum there."], "values": {"mean_charges_e": {"Mg": 1.57, "Zr": 1.54, "Ru": -1.55}, "charges_of_unlike_sites_e": {"Ru1": -1.51, "Ru2": -1.64, "Ru3": -1.47}, "mean_basin_volumes_Å3": {"Mg": 5.4, "Zr": 12.9, "Ru": 22.4}}, "structure": {"cell": {"a": 3.248, "c": 16.02}, "sites": [["Mg", "1a", 0, 0, 0], ["Zr", "2g", 0, 0, 0.1905], ["Zr", "2g", 0, 0, 0.3969], ["Ru", "1d", 0.5, 0.5, 0.5], ["Ru", "2h", 0.5, 0.5, 0.0997], ["Ru", "2h", 0.5, 0.5, 0.2989]], "relaxed_in": "r²SCAN", "starting_structure": "a calculated one from the Alexandria database"}, "ground_state": {"method": "r²SCAN", "program": "our DFT code", "energy_above_hull_meV_per_atom": 32, "magnetic_order": "none"}, "run_times": {"this_property": ["Our DFT code, r²SCAN single point with Bader charges (10 atoms, 512 k-points): 25 s on 4 vCPUs (Intel Xeon)."]}}